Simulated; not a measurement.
{"formula": "CaGe2O5", "space_group": "Pbam", "property": "shifts of the vibrations at Γ with pressure", "method": {"name": "harmonic modes at Γ, from force constants by perturbation theory in r²SCAN, in cells with 2% less and more volume, with the shape and atoms relaxed", "program": "The DFT code, with our own scripts for the modes and their slopes", "known_error": "In our tests on 14 insulators without moments, half of 62 measured slopes, all under 10 cm⁻¹ per GPa, were met within 0.4, and nine in ten within 1.1."}, "notes": ["A Grüneisen parameter is −d ln ν/d ln V, and a slope is that times the frequency over the bulk modulus, both at zero pressure and 0 K.", "In our tests, two codes' Grüneisen parameters differed by up to 0.15 for lines above 170 cm⁻¹, and mostly by up to 0.4 for those from 90 to 150, and none under 90 was compared. For a line near 90 cm⁻¹ that pressure softens fast, they were −5.9 and −4.4.", "Polar modes are taken at their transverse frequencies.", "The remaining notes are on the crystal's structure and ground state.", "The measured crystal that matches it was made under high pressure, and may be only metastable at normal pressure.", "The gap in r²SCAN is typically 20 to 30% too narrow, by our tests."], "structure": {"cell": {"a": 7.314, "b": 8.294, "c": 5.722}, "sites": [["Ca", "4g", 0.1352, 0.3337, 0], ["Ge", "4e", 0, 0, 0.2466], ["Ge", "4h", 0.1086, 0.6458, 0.5], ["O", "4f", 0, 0.5, 0.2918], ["O", "4g", 0.1573, 0.0552, 0], ["O", "4h", 0.1567, 0.0719, 0.5], ["O", "8i", 0.1057, 0.7926, 0.2602]], "relaxed_in": "r²SCAN", "starting_structure": "a measured one from the Crystallography Open Database"}, "values": {"highest_mode_slope_cm-1_per_GPa": 7.2, "highest_mode_gruneisen_parameter": 1.47, "least_gruneisen_parameter_of_modes_from_50_cm-1": 0.4, "modes": [{"frequency_cm-1": 123, "symmetry": "B2u", "allowed_in": "infrared", "gruneisen_parameter": 0.4, "slope_cm-1_per_GPa": 0.3, "kinetic_energy_and_motion": "Ge 51%, O 33%, Ca 15%"}, {"frequency_cm-1": 131, "symmetry": "B3u", "allowed_in": "infrared", "gruneisen_parameter": 1.1, "slope_cm-1_per_GPa": 0.9, "kinetic_energy_and_motion": "Ge 65%, O 23%"}, {"frequency_cm-1": 133, "symmetry": "Au", "allowed_in": "neither Raman nor infrared", "gruneisen_parameter": 1.3, "slope_cm-1_per_GPa": 1.1, "kinetic_energy_and_motion": "Ge 76%, O 23%"}, {"frequency_cm-1": 139, "symmetry": "B2g", "allowed_in": "Raman", "gruneisen_parameter": 0.5, "slope_cm-1_per_GPa": 0.5, "kinetic_energy_and_motion": "Ge 39%, Ca 31%, O 30%"}, {"frequency_cm-1": 150, "symmetry": "B3g", "allowed_in": "Raman", "gruneisen_parameter": 0.4, "slope_cm-1_per_GPa": 0.4, "kinetic_energy_and_motion": "Ge 63%, O 26%"}, {"frequency_cm-1": 170, "symmetry": "B1u", "allowed_in": "infrared", "gruneisen_parameter": 1.19, "slope_cm-1_per_GPa": 1.2, "kinetic_energy_and_motion": "Ge 67%, Ca 20%"}, {"frequency_cm-1": 176, "symmetry": "Au", "allowed_in": "neither Raman nor infrared", "gruneisen_parameter": 1.11, "slope_cm-1_per_GPa": 1.2, "kinetic_energy_and_motion": "Ge 47%, Ca 34%, O 19%"}, {"frequency_cm-1": 185, "symmetry": "B3g", "allowed_in": "Raman", "gruneisen_parameter": 2.29, "slope_cm-1_per_GPa": 2.6, "kinetic_energy_and_motion": "O 58%, Ca 42%"}, {"frequency_cm-1": 188, "symmetry": "B2g", "allowed_in": "Raman", "gruneisen_parameter": 1.66, "slope_cm-1_per_GPa": 1.9, "kinetic_energy_and_motion": "Ge 67%, Ca 18%"}, {"frequency_cm-1": 190, "symmetry": "Ag", "allowed_in": "Raman", "gruneisen_parameter": 0.85, "slope_cm-1_per_GPa": 1.0, "kinetic_energy_and_motion": "Ca 59%, O 24%, Ge 17%"}, {"frequency_cm-1": 193, "symmetry": "B3u", "allowed_in": "infrared", "gruneisen_parameter": 1.27, "slope_cm-1_per_GPa": 1.5, "kinetic_energy_and_motion": "Ca 54%, Ge 39%"}, {"frequency_cm-1": 196, "symmetry": "B2g", "allowed_in": "Raman", "gruneisen_parameter": 0.66, "slope_cm-1_per_GPa": 0.8, "kinetic_energy_and_motion": "Ge 88%"}, {"frequency_cm-1": 197, "symmetry": "B2u", "allowed_in": "infrared", "gruneisen_parameter": 0.93, "slope_cm-1_per_GPa": 1.1, "kinetic_energy_and_motion": "Ge 69%, O 19%"}, {"frequency_cm-1": 197, "symmetry": "B3g", "allowed_in": "Raman", "gruneisen_parameter": 1.2, "slope_cm-1_per_GPa": 1.5, "kinetic_energy_and_motion": "Ge 85%"}, {"frequency_cm-1": 206, "symmetry": "B1g", "allowed_in": "Raman", "gruneisen_parameter": 1.05, "slope_cm-1_per_GPa": 1.3, "kinetic_energy_and_motion": "O 58%, Ge 38%"}, {"frequency_cm-1": 225, "symmetry": "B1g", "allowed_in": "Raman", "gruneisen_parameter": 1.37, "slope_cm-1_per_GPa": 1.9, "kinetic_energy_and_motion": "Ca 50%, O 29%, Ge 20%"}, {"frequency_cm-1": 226, "symmetry": "B3u", "allowed_in": "infrared", "gruneisen_parameter": 1.31, "slope_cm-1_per_GPa": 1.8, "kinetic_energy_and_motion": "Ca 43%, Ge 36%, O 20%"}, {"frequency_cm-1": 228, "symmetry": "Ag", "allowed_in": "Raman", "gruneisen_parameter": 1.95, "slope_cm-1_per_GPa": 2.8, "kinetic_energy_and_motion": "Ca 67%, O 24%"}, {"frequency_cm-1": 228, "symmetry": "B2u", "allowed_in": "infrared", "gruneisen_parameter": 1.55, "slope_cm-1_per_GPa": 2.2, "kinetic_energy_and_motion": "Ca 64%, Ge 22%"}, {"frequency_cm-1": 247, "symmetry": "B3u", "allowed_in": "infrared", "gruneisen_parameter": 0.63, "slope_cm-1_per_GPa": 1.0, "kinetic_energy_and_motion": "Ge 47%, O 45%"}, {"frequency_cm-1": 249, "symmetry": "B3g", "allowed_in": "Raman", "gruneisen_parameter": 1.19, "slope_cm-1_per_GPa": 1.8, "kinetic_energy_and_motion": "Ge 45%, O 30%, Ca 25%"}, {"frequency_cm-1": 251, "symmetry": "Au", "allowed_in": "neither Raman nor infrared", "gruneisen_parameter": 2.43, "slope_cm-1_per_GPa": 3.8, "kinetic_energy_and_motion": "Ca 62%, Ge 23%, O 16%"}, {"frequency_cm-1": 253, "symmetry": "B3g", "allowed_in": "Raman", "gruneisen_parameter": 1.27, "slope_cm-1_per_GPa": 2.0, "kinetic_energy_and_motion": "Ge 59%, O 27%"}, {"frequency_cm-1": 255, "symmetry": "B2g", "allowed_in": "Raman", "gruneisen_parameter": 2.14, "slope_cm-1_per_GPa": 3.4, "kinetic_energy_and_motion": "O 74%, Ge 21%"}, {"frequency_cm-1": 255, "symmetry": "Ag", "allowed_in": "Raman", "gruneisen_parameter": 0.67, "slope_cm-1_per_GPa": 1.1, "kinetic_energy_and_motion": "Ge 85%"}, {"frequency_cm-1": 256, "symmetry": "B2u", "allowed_in": "infrared", "gruneisen_parameter": 1.56, "slope_cm-1_per_GPa": 2.5, "kinetic_energy_and_motion": "Ca 57%, O 23%, Ge 20%"}, {"frequency_cm-1": 263, "symmetry": "B2u", "allowed_in": "infrared", "gruneisen_parameter": 0.85, "slope_cm-1_per_GPa": 1.4, "kinetic_energy_and_motion": "O 52%, Ge 40%"}, {"frequency_cm-1": 269, "symmetry": "Ag", "allowed_in": "Raman", "gruneisen_parameter": 1.27, "slope_cm-1_per_GPa": 2.1, "kinetic_energy_and_motion": "O 54%, Ca 44%"}, {"frequency_cm-1": 276, "symmetry": "B1g", "allowed_in": "Raman", "gruneisen_parameter": 1.55, "slope_cm-1_per_GPa": 2.6, "kinetic_energy_and_motion": "Ca 83%"}, {"frequency_cm-1": 278, "symmetry": "B1u", "allowed_in": "infrared", "gruneisen_parameter": 2.29, "slope_cm-1_per_GPa": 3.9, "kinetic_energy_and_motion": "Ca 54%, O 25%, Ge 21%"}, {"frequency_cm-1": 286, "symmetry": "B3u", "allowed_in": "infrared", "gruneisen_parameter": 1.81, "slope_cm-1_per_GPa": 3.2, "kinetic_energy_and_motion": "O 48%, Ca 38%"}, {"frequency_cm-1": 289, "symmetry": "B2g", "allowed_in": "Raman", "gruneisen_parameter": 1.74, "slope_cm-1_per_GPa": 3.1, "kinetic_energy_and_motion": "Ca 42%, O 32%, Ge 26%"}, {"frequency_cm-1": 305, "symmetry": "B1u", "allowed_in": "infrared", "gruneisen_parameter": 1.29, "slope_cm-1_per_GPa": 2.4, "kinetic_energy_and_motion": "O 85%"}, {"frequency_cm-1": 307, "symmetry": "B1g", "allowed_in": "Raman", "gruneisen_parameter": 0.6, "slope_cm-1_per_GPa": 1.1, "kinetic_energy_and_motion": "Ge 43%, Ca 32%, O 25%"}, {"frequency_cm-1": 308, "symmetry": "B3g", "allowed_in": "Raman", "gruneisen_parameter": 1.81, "slope_cm-1_per_GPa": 3.5, "kinetic_energy_and_motion": "O 84%"}, {"frequency_cm-1": 310, "symmetry": "Au", "allowed_in": "neither Raman nor infrared", "gruneisen_parameter": 1.0, "slope_cm-1_per_GPa": 1.9, "kinetic_energy_and_motion": "O 94%"}, {"frequency_cm-1": 315, "symmetry": "B2g", "allowed_in": "Raman", "gruneisen_parameter": 1.02, "slope_cm-1_per_GPa": 2.0, "kinetic_energy_and_motion": "O 79%, Ge 19%"}, {"frequency_cm-1": 332, "symmetry": "B2u", "allowed_in": "infrared", "gruneisen_parameter": 0.95, "slope_cm-1_per_GPa": 2.0, "kinetic_energy_and_motion": "O 86%"}, {"frequency_cm-1": 336, "symmetry": "B3u", "allowed_in": "infrared", "gruneisen_parameter": 0.94, "slope_cm-1_per_GPa": 1.9, "kinetic_energy_and_motion": "O 47%, Ge 30%, Ca 23%"}, {"frequency_cm-1": 344, "symmetry": "B1g", "allowed_in": "Raman", "gruneisen_parameter": 0.87, "slope_cm-1_per_GPa": 1.8, "kinetic_energy_and_motion": "Ge 65%, O 22%"}, {"frequency_cm-1": 355, "symmetry": "Ag", "allowed_in": "Raman", "gruneisen_parameter": 0.66, "slope_cm-1_per_GPa": 1.4, "kinetic_energy_and_motion": "Ge 67%, O 28%"}, {"frequency_cm-1": 374, "symmetry": "B3u", "allowed_in": "infrared", "gruneisen_parameter": 0.89, "slope_cm-1_per_GPa": 2.1, "kinetic_energy_and_motion": "O 72%, Ge 27%"}, {"frequency_cm-1": 380, "symmetry": "B2u", "allowed_in": "infrared", "gruneisen_parameter": 0.97, "slope_cm-1_per_GPa": 2.3, "kinetic_energy_and_motion": "Ge 60%, O 24%, Ca 17%"}, {"frequency_cm-1": 381, "symmetry": "Au", "allowed_in": "neither Raman nor infrared", "gruneisen_parameter": 1.76, "slope_cm-1_per_GPa": 4.1, "kinetic_energy_and_motion": "O 91%; stretches Ge–O"}, {"frequency_cm-1": 386, "symmetry": "Ag", "allowed_in": "Raman", "gruneisen_parameter": 0.81, "slope_cm-1_per_GPa": 1.9, "kinetic_energy_and_motion": "O 50%, Ge 44%"}, {"frequency_cm-1": 411, "symmetry": "Ag", "allowed_in": "Raman", "gruneisen_parameter": 0.91, "slope_cm-1_per_GPa": 2.3, "kinetic_energy_and_motion": "Ge 54%, O 43%"}, {"frequency_cm-1": 413, "symmetry": "B1u", "allowed_in": "infrared", "gruneisen_parameter": 1.54, "slope_cm-1_per_GPa": 3.9, "kinetic_energy_and_motion": "O 91%"}, {"frequency_cm-1": 416, "symmetry": "B1g", "allowed_in": "Raman", "gruneisen_parameter": 1.01, "slope_cm-1_per_GPa": 2.6, "kinetic_energy_and_motion": "Ge 78%"}, {"frequency_cm-1": 420, "symmetry": "B3u", "allowed_in": "infrared", "gruneisen_parameter": 0.97, "slope_cm-1_per_GPa": 2.5, "kinetic_energy_and_motion": "O 78%, Ge 19%"}, {"frequency_cm-1": 428, "symmetry": "B1g", "allowed_in": "Raman", "gruneisen_parameter": 0.87, "slope_cm-1_per_GPa": 2.3, "kinetic_energy_and_motion": "O 84%, Ge 15%"}, {"frequency_cm-1": 432, "symmetry": "B3g", "allowed_in": "Raman", "gruneisen_parameter": 1.45, "slope_cm-1_per_GPa": 3.9, "kinetic_energy_and_motion": "O 96%; stretches Ge–O"}, {"frequency_cm-1": 432, "symmetry": "B2g", "allowed_in": "Raman", "gruneisen_parameter": 1.52, "slope_cm-1_per_GPa": 4.0, "kinetic_energy_and_motion": "O 97%; stretches Ge–O"}, {"frequency_cm-1": 447, "symmetry": "B2u", "allowed_in": "infrared", "gruneisen_parameter": 0.88, "slope_cm-1_per_GPa": 2.4, "kinetic_energy_and_motion": "O 86%"}, {"frequency_cm-1": 462, "symmetry": "B3g", "allowed_in": "Raman", "gruneisen_parameter": 1.28, "slope_cm-1_per_GPa": 3.6, "kinetic_energy_and_motion": "O 77%, Ge 23%; stretches Ge–O"}, {"frequency_cm-1": 466, "symmetry": "B2u", "allowed_in": "infrared", "gruneisen_parameter": 1.23, "slope_cm-1_per_GPa": 3.5, "kinetic_energy_and_motion": "O 82%"}, {"frequency_cm-1": 467, "symmetry": "Ag", "allowed_in": "Raman", "gruneisen_parameter": 1.27, "slope_cm-1_per_GPa": 3.7, "kinetic_energy_and_motion": "O 91%"}, {"frequency_cm-1": 471, "symmetry": "B2g", "allowed_in": "Raman", "gruneisen_parameter": 1.43, "slope_cm-1_per_GPa": 4.2, "kinetic_energy_and_motion": "O 76%, Ge 24%; stretches Ge–O"}, {"frequency_cm-1": 487, "symmetry": "B1u", "allowed_in": "infrared", "gruneisen_parameter": 1.45, "slope_cm-1_per_GPa": 4.3, "kinetic_energy_and_motion": "O 84%, Ge 16%; stretches Ge–O"}, {"frequency_cm-1": 493, "symmetry": "Ag", "allowed_in": "Raman", "gruneisen_parameter": 1.29, "slope_cm-1_per_GPa": 3.9, "kinetic_energy_and_motion": "O 96%; stretches Ge–O"}, {"frequency_cm-1": 494, "symmetry": "B3u", "allowed_in": "infrared", "gruneisen_parameter": 1.18, "slope_cm-1_per_GPa": 3.6, "kinetic_energy_and_motion": "O 83%, Ge 17%; stretches Ge–O"}, {"frequency_cm-1": 499, "symmetry": "B1g", "allowed_in": "Raman", "gruneisen_parameter": 0.8, "slope_cm-1_per_GPa": 2.5, "kinetic_energy_and_motion": "O 91%"}, {"frequency_cm-1": 500, "symmetry": "Au", "allowed_in": "neither Raman nor infrared", "gruneisen_parameter": 1.58, "slope_cm-1_per_GPa": 4.9, "kinetic_energy_and_motion": "O 90%; stretches Ge–O"}, {"frequency_cm-1": 500, "symmetry": "B2g", "allowed_in": "Raman", "gruneisen_parameter": 1.18, "slope_cm-1_per_GPa": 3.7, "kinetic_energy_and_motion": "O 94%; stretches Ge–O"}, {"frequency_cm-1": 501, "symmetry": "B3g", "allowed_in": "Raman", "gruneisen_parameter": 1.34, "slope_cm-1_per_GPa": 4.2, "kinetic_energy_and_motion": "O 99%; stretches Ge–O"}, {"frequency_cm-1": 504, "symmetry": "Au", "allowed_in": "neither Raman nor infrared", "gruneisen_parameter": 1.25, "slope_cm-1_per_GPa": 3.9, "kinetic_energy_and_motion": "O 97%; stretches Ge–O"}, {"frequency_cm-1": 526, "symmetry": "B1u", "allowed_in": "infrared", "gruneisen_parameter": 1.53, "slope_cm-1_per_GPa": 5.0, "kinetic_energy_and_motion": "O 85%; stretches Ge–O"}, {"frequency_cm-1": 527, "symmetry": "B2u", "allowed_in": "infrared", "gruneisen_parameter": 1.08, "slope_cm-1_per_GPa": 3.5, "kinetic_energy_and_motion": "O 94%; stretches Ge–O"}, {"frequency_cm-1": 533, "symmetry": "B3u", "allowed_in": "infrared", "gruneisen_parameter": 0.93, "slope_cm-1_per_GPa": 3.1, "kinetic_energy_and_motion": "O 97%"}, {"frequency_cm-1": 538, "symmetry": "B1g", "allowed_in": "Raman", "gruneisen_parameter": 1.15, "slope_cm-1_per_GPa": 3.8, "kinetic_energy_and_motion": "O 92%"}, {"frequency_cm-1": 548, "symmetry": "B3u", "allowed_in": "infrared", "gruneisen_parameter": 0.87, "slope_cm-1_per_GPa": 3.0, "kinetic_energy_and_motion": "O 74%, Ge 26%; stretches Ge–O"}, {"frequency_cm-1": 548, "symmetry": "Au", "allowed_in": "neither Raman nor infrared", "gruneisen_parameter": 1.16, "slope_cm-1_per_GPa": 3.9, "kinetic_energy_and_motion": "O 72%, Ge 28%; stretches Ge–O"}, {"frequency_cm-1": 561, "symmetry": "B2g", "allowed_in": "Raman", "gruneisen_parameter": 1.29, "slope_cm-1_per_GPa": 4.5, "kinetic_energy_and_motion": "O 96%; stretches Ge–O"}, {"frequency_cm-1": 581, "symmetry": "B1u", "allowed_in": "infrared", "gruneisen_parameter": 1.0, "slope_cm-1_per_GPa": 3.6, "kinetic_energy_and_motion": "O 92%; stretches Ge–O"}, {"frequency_cm-1": 582, "symmetry": "B2u", "allowed_in": "infrared", "gruneisen_parameter": 0.92, "slope_cm-1_per_GPa": 3.3, "kinetic_energy_and_motion": "O 81%, Ge 19%; stretches Ge–O"}, {"frequency_cm-1": 585, "symmetry": "B3g", "allowed_in": "Raman", "gruneisen_parameter": 1.25, "slope_cm-1_per_GPa": 4.5, "kinetic_energy_and_motion": "O 96%; stretches Ge–O"}, {"frequency_cm-1": 605, "symmetry": "B2u", "allowed_in": "infrared", "gruneisen_parameter": 1.41, "slope_cm-1_per_GPa": 5.3, "kinetic_energy_and_motion": "O 90%; stretches Ge–O"}, {"frequency_cm-1": 608, "symmetry": "B3u", "allowed_in": "infrared", "gruneisen_parameter": 1.69, "slope_cm-1_per_GPa": 6.4, "kinetic_energy_and_motion": "O 92%; stretches Ge–O"}, {"frequency_cm-1": 648, "symmetry": "Ag", "allowed_in": "Raman", "gruneisen_parameter": 0.66, "slope_cm-1_per_GPa": 2.6, "kinetic_energy_and_motion": "O 93%; stretches Ge–O"}, {"frequency_cm-1": 653, "symmetry": "B2u", "allowed_in": "infrared", "gruneisen_parameter": 1.48, "slope_cm-1_per_GPa": 6.0, "kinetic_energy_and_motion": "O 90%; stretches Ge–O"}, {"frequency_cm-1": 661, "symmetry": "B1g", "allowed_in": "Raman", "gruneisen_parameter": 0.55, "slope_cm-1_per_GPa": 2.3, "kinetic_energy_and_motion": "O 97%; stretches Ge–O"}, {"frequency_cm-1": 669, "symmetry": "B3u", "allowed_in": "infrared", "gruneisen_parameter": 1.28, "slope_cm-1_per_GPa": 5.3, "kinetic_energy_and_motion": "O 90%; stretches Ge–O"}, {"frequency_cm-1": 691, "symmetry": "B1u", "allowed_in": "infrared", "gruneisen_parameter": 1.02, "slope_cm-1_per_GPa": 4.4, "kinetic_energy_and_motion": "O 95%; stretches Ge–O"}, {"frequency_cm-1": 692, "symmetry": "B3g", "allowed_in": "Raman", "gruneisen_parameter": 1.11, "slope_cm-1_per_GPa": 4.8, "kinetic_energy_and_motion": "O 95%; stretches Ge–O"}, {"frequency_cm-1": 696, "symmetry": "B2g", "allowed_in": "Raman", "gruneisen_parameter": 1.11, "slope_cm-1_per_GPa": 4.8, "kinetic_energy_and_motion": "O 95%; stretches Ge–O"}, {"frequency_cm-1": 702, "symmetry": "Ag", "allowed_in": "Raman", "gruneisen_parameter": 1.22, "slope_cm-1_per_GPa": 5.3, "kinetic_energy_and_motion": "O 96%; stretches Ge–O"}, {"frequency_cm-1": 706, "symmetry": "Au", "allowed_in": "neither Raman nor infrared", "gruneisen_parameter": 1.06, "slope_cm-1_per_GPa": 4.6, "kinetic_energy_and_motion": "O 99%; stretches Ge–O"}, {"frequency_cm-1": 728, "symmetry": "B1g", "allowed_in": "Raman", "gruneisen_parameter": 0.85, "slope_cm-1_per_GPa": 3.8, "kinetic_energy_and_motion": "O 98%; stretches Ge–O"}, {"frequency_cm-1": 733, "symmetry": "Ag", "allowed_in": "Raman", "gruneisen_parameter": 0.85, "slope_cm-1_per_GPa": 3.9, "kinetic_energy_and_motion": "O 98%; stretches Ge–O"}, {"frequency_cm-1": 755, "symmetry": "B2u", "allowed_in": "infrared", "gruneisen_parameter": 1.05, "slope_cm-1_per_GPa": 4.9, "kinetic_energy_and_motion": "O 96%; stretches Ge–O"}, {"frequency_cm-1": 764, "symmetry": "B3u", "allowed_in": "infrared", "gruneisen_parameter": 1.07, "slope_cm-1_per_GPa": 5.0, "kinetic_energy_and_motion": "O 95%; stretches Ge–O"}, {"frequency_cm-1": 769, "symmetry": "B1g", "allowed_in": "Raman", "gruneisen_parameter": 1.12, "slope_cm-1_per_GPa": 5.3, "kinetic_energy_and_motion": "O 94%; stretches Ge–O"}, {"frequency_cm-1": 792, "symmetry": "Ag", "allowed_in": "Raman", "gruneisen_parameter": 1.44, "slope_cm-1_per_GPa": 7.0, "kinetic_energy_and_motion": "O 97%; stretches Ge–O"}, {"frequency_cm-1": 793, "symmetry": "B1g", "allowed_in": "Raman", "gruneisen_parameter": 1.47, "slope_cm-1_per_GPa": 7.2, "kinetic_energy_and_motion": "O 93%; stretches Ge–O"}], "bulk_modulus_GPa": 162, "percent_change_of_axes_for_1_percent_of_volume": {"a": 0.53, "b": 0.21, "c": 0.26}}, "ground_state": {"method": "r²SCAN", "program": "dft", "energy_above_hull_meV_per_atom": 0, "magnetic_order": "none"}, "notes_on_the_results": {"notes": ["A separate calculation of its harmonic spectrum, by frozen waves, found no imaginary mode at its own wavevectors."]}, "run_times": {"this_property": ["r²SCAN relaxation in a fixed cell, 6 runs (32 atoms, 120 k-points): from 18 s (2 steps) to 33 s (5 steps) on 16 vCPUs (AMD EPYC), summing to 2.5 min.", "r²SCAN DFPT Γ-point phonons with their ground state, 3 runs (32 atoms, 24 k-points): 63 to 79 s each on 16 vCPUs (AMD EPYC), summing to 3.4 min.", "Together these used 94 vCPU-minutes."]}}